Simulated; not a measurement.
{"title": "Selective deposition: a molecule's loss from a full layer of aniline on amorphous Al₂O₃ with 7.2 OH per nm², by H₂O [water]", "notation": "A star marks what is bound to the surface. Where an atom or a bond is called the face's, it may be the layer's.", "scope": "Only a few sorts of loss were searched, and “the by-product” is whatever leaves the layer. No other isomer of what leaves was searched.", "series": [{"series": "Selective deposition: a molecule's loss from a layer of aniline on each surface, by H₂O [water]", "what_changes": "the surface"}, {"series": "Selective deposition: a molecule's loss from a layer of each inhibitor on amorphous Al₂O₃ with 7.2 OH per nm², by H₂O [water]", "what_changes": "the inhibitor"}, {"series": "Selective deposition: a molecule's loss from a layer of aniline on amorphous Al₂O₃ with 7.2 OH per nm², by each co-reactant", "what_changes": "the co-reactant"}], "method": {"slab": "The slab was cut from a glass that the learned potential PET-MAD-S 1.6 quenched from the melt, and that r²SCAN+rVV10 relaxed to zero stress. Its lower part is held, and carries three split water molecules. That potential placed the water, and annealed the slab, and r²SCAN+rVV10 then chose among several forms. It carries a layer of C₆H₆N from aniline, held by N–Al bonds, in place of some of the face's OH (aniline + OH* → C₆H₆N* + H₂O), with 5 in the cell, or 4.5 per nm². Learned potentials proposed that packing, and it's full by our own criterion. For each sort of loss up to three molecules were tried, from the half that the potential finds better held (or the nearest pairs, for a disulfide), and the easiest is given. A weaker one may go sooner, and the last ones later. For this record DFT relaxed all but the 52 held atoms of the slab's 166 (Al₃₆C₃₀H₃₉N₅O₅₆), in a periodic cell of 10.36 by 10.70 Å at 90° (1.11 nm²) that is 32.5 Å high.", "dft": "Plane-wave PAW DFT, with a cutoff of 540 eV (around which the plane waves fade out), the Γ point alone, Gaussian smearing of 0.01 eV and a dipole correction. Each gas is one molecule in a box, at the same cutoff. Structures were converged on r²SCAN+rVV10's own forces, to 0.03 eV/Å unless a doubt says otherwise, by our optimiser, in which a learned potential only chooses the next point. Each energy is then a single point with a search for lower electronic states, magnetic ones included. The values in HSE06-D3(BJ), optB88-vdW, rev-vdW-DF2 and ωB97M-V are such single points on r²SCAN+rVV10's structures, and not those methods' own minima or saddles.", "search_for_poses": "The bound state is the lowest unreacted one that the searches for reactions met, so only places near the reacting sites were tried.", "search_for_reactions": "The sorts of reaction were chosen by rule, from the molecule's groups and the face's sites. Each was searched with the potential PET-MAD (PET-MAD-S 1.6, learned from r²SCAN without spin), with D3(BJ) added, from many docked starts at a few sites of each kind, by climbing from half-made bonds and by driving them. DFT followed the likeliest paths of the likeliest sorts, going by their tops and by how firmly their products are held. A product is its own path's, and a lower one may lie at another site. A saddle has a negative curvature in DFT, and was followed down on both sides. No barrier was searched for between the gas, the bound state and a path's own start. A lower path, or another reaction altogether, may exist.", "warnings": "The optimiser's points go through the program's interface for dynamics, which can warn of a trajectory's energy whenever the search jumps to an unrelated structure. A real change of electronic state at a given structure shows against its single point, and is then listed as a doubt.", "states": "All of these are r²SCAN+rVV10's, unless a key names another method. An atom's number is its place in the cell, and a bonded neighbour is any atom within about 1.3 times the sum of the covalent radii, which at a saddle can be a mere contact. Energies count from the surface before the step, with any arriving gas far away. An imaginary wavenumber is from DFT's curvature along a direction that the optimiser's model gave, so its size is a lower limit. A slab's gap and edges are those of the whole thin slab at its k-points, surface states and underside included, so they aren't the material's own. Where a molecule has no bound empty level, its LUMO is a state of its box. The dipole is the whole cell's, and is positive where its positive end is on top. Lists of vibrations hold the other atoms still, and so can give a smaller imaginary one. Positions are those of the molecule and the atoms that hold it, with the vacuum along +z."}, "known_errors": ["This method's transition states missed our check against measurements: r²SCAN+rVV10 put 18 of 19, mostly of small molecules on silicon and metals, lower against the gas than experiments do, and was off by 0.38 eV on average (76% of their mean size, or 3.7 decades in a rate at 250 °C), and rev-vdW-DF2 by 0.30 eV (59%). A second check judged r²SCAN+rVV10's mean errors by pass marks that we fixed beforehand. Its measurements are mostly of small molecules, and its desorptions mostly of weakly bound ones, near 200 K. The 55 free-energy barriers to desorption from metals were 22% off, mostly too high, which passes, but is no better than guessing one value for all (rev-vdW-DF2 was 30% off, mostly too low, and misses). Without Au and Ag r²SCAN+rVV10's error is 32%, which would miss. The 31 on bare oxides and graphite were 18% off, which passes (rev-vdW-DF2 was 29% off, and misses). The 20 prefactors of desorption were 1.5 decades off, mostly too high, which only just passes, but is no better than guessing one value for all. The 16 free-energy barriers to a first reaction on metals were 26% off, mostly too low, which misses (rev-vdW-DF2 was 26% off, mostly too low, and misses). The 14 free-energy barriers to a layer's decomposition on metals were 51% off, mostly too high, which misses, and is no better than guessing one value for all (rev-vdW-DF2 was 50% off, and misses). The worst was four times too high, in a perfect layer that left its fragments no free site, and 3 more layers gave no value. The 10 chances that a precursor reacts at a collision were 4.2 decades off, too high in 8, which misses, and is no better than guessing one value for all (rev-vdW-DF2 was 4.0 decades off, too high in 8, and misses). About half of those references are our estimates from the dose that saturates a face, whereas the calculation is for its best site. The 12 chances that H₂ or CH₄ reacts at a collision with a metal were 1.6 decades off, too high in 12, which passes (rev-vdW-DF2 was 1.0 decades off, too high in 10, and passes). The 43 full layers' densities were 27% off, which misses. On metals the outcome was right for 42 of 43 molecules that react on heating, and 18 of 27 that leave whole, which misses. Another 5 of its slowest cases hadn't ended. No rate was checked for a precursor of Mo, Ru or Hf, on a native oxide, or for any precursor on a layer.", "Outside the rates, energies are electronic ones, extrapolated to no smearing, with no zero-point, thermal or entropy terms and no spin–orbit coupling. They hold for this slab and coverage, and the slab's size wasn't varied for this case.", "The layer is one small, perfect patch, and its neighbours' rearranging adds noise to every energy. A molecule beside a gap, a step or an earlier loss may go much sooner. One that has made further bonds to the face or to its neighbours, which this layer leaves out, may go much later.", "These are calculated steps on ideal slabs, and no forecast of whether or where a film grows, even where the methods agree. A rule that we built on such steps called 22 of 50 published cases of selective deposition rightly (44%), where always saying “no selectivity” gets 25.", "The Al₂O₃ slab isn't in its lowest form. The values here count from the slab as it was prepared, unless they say otherwise."], "doubts": ["This is one patch of 1.1 nm² of one glass, whose sites differ from each other and from other patches'.", "Some of these results are doubtful; see the notes after them."], "binding": {"value": {"quantity": "adsorption energy, which is negative where it binds. With its sign turned it's the barrier to desorption, if none lies in the way of adsorption", "eV": {"r²SCAN+rVV10": -1.0, "HSE06-D3(BJ)": -0.86, "optB88-vdW": -0.91, "rev-vdW-DF2": -0.86, "ωB97M-V": -0.89}, "agreement": "The slab's 5 methods with dispersion agree on the sign, and span 0.14 eV, or 14% of r²SCAN+rVV10's value."}, "held_by": "1 bond between its O and the face's Al", "shortest_distances_Å": {"its O to the face's Al": 1.93}, "states": {"the surface alone": {"bonded_neighbours_Å": {"Al88": "O89 1.80, O80 1.85, O56 1.89, O77 1.96, N141 1.93", "C147": "H153 1.09, C146 1.39, C142 1.40"}, "bader_charges_e": {"Al88": 2.57, "C147": -0.03}, "gap_eV": {"r²SCAN+rVV10": 2.14, "HSE06-D3(BJ)": 2.75}, "band_edges_from_the_vacuum_eV": {"r²SCAN+rVV10": {"highest_filled": -4.69, "lowest_empty": -2.55}, "HSE06-D3(BJ)": {"highest_filled": -5.05, "lowest_empty": -2.31}}, "dipole_e_Å": -0.53}, "the free molecule": {"bonded_neighbours_Å": {"O167": "H168 0.96, H169 0.96", "H169": "O167 0.96"}, "bader_charges_e": {"O167": -1.13, "H169": 0.57}, "homo_lumo_gap_eV": {"r²SCAN+rVV10": 7.22, "HSE06-D3(BJ)": 7.97}}, "the bound molecule": {"bonded_neighbours_Å": {"Al88": "O89 1.79, O80 1.90, O167 1.93, O77 1.98, O56 2.15, N141 2.00", "C147": "H153 1.09, C146 1.39, C142 1.40", "O167": "H169 0.98, H168 0.98, Al88 1.93", "H169": "O167 0.98"}, "bader_charges_e": {"Al88": 2.59, "C147": -0.09, "O167": -1.31, "H169": 0.61, "sum over the atoms from the gas": -0.07}, "gap_eV": {"r²SCAN+rVV10": 2.36, "HSE06-D3(BJ)": 2.99}, "dipole_e_Å": -0.29}}, "vibrations": {"method": "r²SCAN+rVV10, harmonic, with imaginary wavenumbers written as negative", "moving_atoms": "H2O", "zero_point_energy_less_the_reactants_eV": 0.12, "wavenumbers_per_cm": [3511, 3405, 1604, 777, 596, 475, 393, 298, 196]}, "positions_Å": "O56 8.56 16.64 13.55; O77 6.45 17.85 14.87; O80 5.94 15.38 14.87; Al88 7.53 16.27 15.40; O89 8.61 14.85 15.36; N141 8.91 17.51 16.15; C142 9.49 17.15 17.41; C146 9.29 17.10 19.84; C147 8.79 17.45 18.59; H153 7.86 18.01 18.53; O167 6.80 16.04 17.16; H168 6.30 15.21 17.34; H169 7.40 16.20 17.92"}, "reactions": [{"sort": "the group's replacement by the co-reactant", "equation": "C₆H₆N* + H₂O → aniline + OH*", "reacting_bonds": {"where_the_path's_search_began": "at an Al atom bonded to two N and two O, for the second molecule that was tried", "bonds_to_form": ["H168–N115", "O167–Al83"], "bonds_to_break": ["O167–H168"], "bonds_free_to_break_or_stay": ["N115–Al83"]}, "outcome": "One saddle was found on the path.", "doubts": ["Some of these results are doubtful; see the notes after them."], "values": [{"quantity": "barrier, from the bound molecule to the highest saddle", "eV": {"r²SCAN+rVV10": 1.34, "HSE06-D3(BJ)": 1.34, "optB88-vdW": 1.26, "rev-vdW-DF2": 1.23, "ωB97M-V": 1.38}, "agreement": "The slab's 5 methods with dispersion span 0.15 eV, or 11% of r²SCAN+rVV10's value."}, {"quantity": "energy of the highest saddle, from the reactants apart", "eV": {"r²SCAN+rVV10": 0.33, "HSE06-D3(BJ)": 0.49, "optB88-vdW": 0.35, "rev-vdW-DF2": 0.37, "ωB97M-V": 0.48}, "agreement": "The slab's 5 methods with dispersion agree on the sign, and span 0.16 eV, or 48% of r²SCAN+rVV10's value."}, {"quantity": "reaction energy with all the products on the surface, from the reactants apart", "eV": {"r²SCAN+rVV10": -0.68, "HSE06-D3(BJ)": -0.52, "optB88-vdW": -0.68, "rev-vdW-DF2": -0.61, "ωB97M-V": -0.68}, "agreement": "The slab's 5 methods with dispersion agree on the sign, and span 0.16 eV, or 24% of r²SCAN+rVV10's value."}, {"quantity": "reaction energy with the by-product in the gas, from the reactants apart", "eV": {"r²SCAN+rVV10": -0.2, "HSE06-D3(BJ)": -0.06, "optB88-vdW": -0.02, "rev-vdW-DF2": -0.22, "ωB97M-V": 0.0}, "agreement": "The slab's 5 methods with dispersion span 0.22 eV, or 110% of r²SCAN+rVV10's value."}, {"quantity": "desorption energy of the by-product, which includes the surface's relaxation afterwards, with no barrier searched for", "eV": {"r²SCAN+rVV10": 0.48, "HSE06-D3(BJ)": 0.46, "optB88-vdW": 0.66, "rev-vdW-DF2": 0.39, "ωB97M-V": 0.68}, "agreement": "The slab's 5 methods with dispersion agree on the sign, and span 0.29 eV, or 60% of r²SCAN+rVV10's value."}], "states": [{"state": "the path's start", "is": "a minimum", "energy_eV": -0.16, "lengths_Å": {"H168–N115": 2.48, "O167–Al83": 2.08, "O167–H168": 0.98, "N115–Al83": 1.9}}, {"state": "the saddle", "is": "a saddle", "energy_eV": 0.33, "lengths_Å": {"H168–N115": 1.37, "O167–Al83": 2.08, "O167–H168": 1.14, "N115–Al83": 2.01}, "angles_deg": {"O167–H168–N115": 143, "Al83–N115–H168": 72, "H168–O167–Al83": 73, "N115–Al83–O167": 71}, "imaginary_wavenumber_per_cm": 831, "bonded_neighbours_Å": {"Al83": "O76 1.81, O86 1.87, O167 2.08, N128 1.95, N115 2.01", "N115": "H122 1.02, C116 1.43, Al83 2.01", "O167": "H169 0.97, H168 1.14, Al83 2.08", "H168": "O167 1.14"}, "bader_charges_e": {"Al83": 2.56, "N115": -1.44, "O167": -1.31, "H168": 0.58}, "gap_eV": {"r²SCAN+rVV10": 2.33, "HSE06-D3(BJ)": 2.95}, "dipole_e_Å": -0.33}, {"state": "the path's end", "is": "a minimum", "energy_eV": -0.68, "lengths_Å": {"H168–N115": 1.02, "O167–Al83": 1.79, "O167–H168": 2.98, "N115–Al83": 2.25}, "bonded_neighbours_Å": {"Al83": "O167 1.79, O76 1.84, O86 1.88, N128 1.96, N115 2.25", "N115": "H122 1.02, H168 1.02, C116 1.46, Al83 2.25", "O167": "H169 0.97, Al83 1.79", "H168": "N115 1.02"}, "bader_charges_e": {"Al83": 2.57, "N115": -1.17, "O167": -1.4, "H168": 0.39}, "gap_eV": {"r²SCAN+rVV10": 2.38, "HSE06-D3(BJ)": 2.99}, "dipole_e_Å": -0.24}, {"state": "the surface after the step", "is": "a minimum", "lengths_Å": {"O167–Al83": 1.72}, "bonded_neighbours_Å": {"Al83": "O167 1.72, O76 1.76, O86 1.81, N128 1.93", "O167": "H169 0.96, Al83 1.72"}, "bader_charges_e": {"Al83": 2.57, "O167": -1.43}, "gap_eV": {"r²SCAN+rVV10": 2.17, "HSE06-D3(BJ)": 2.78}, "band_edges_from_the_vacuum_eV": {"r²SCAN+rVV10": {"highest_filled": -4.58, "lowest_empty": -2.41}, "HSE06-D3(BJ)": {"highest_filled": -4.95, "lowest_empty": -2.17}}, "dipole_e_Å": -0.43}, {"state": "the leaving gas", "is": "a molecule of C₆H₇N", "lengths_Å": {"H168–N115": 1.01}, "bonded_neighbours_Å": {"N115": "H168 1.01, H122 1.01, C116 1.39", "H168": "N115 1.01"}, "bader_charges_e": {"N115": -1.15, "H168": 0.39}, "homo_lumo_gap_eV": {"r²SCAN+rVV10": 4.29, "HSE06-D3(BJ)": 5.05}}], "vibrations_at_its_top": {"method": "r²SCAN+rVV10, harmonic, with imaginary wavenumbers written as negative", "moving_atoms": "C6H10AlNO", "zero_point_energy_less_the_reactants_eV": 0.01, "wavenumbers_per_cm": [3690, 3456, 3319, 3300, 3182, 3169, 3161, 3155, 3141, 1805, 1633, 1617, 1546, 1520, 1487, 1373, 1364, 1292, 1253, 1226, 1202, 1190, 1177, 1106, 1053, 1021, 993, 974, 907, 897, 856, 835, 827, 770, 717, 715, 701, 641, 626, 610, 593, 533, 475, 421, 405, 389, 361, 309, 257, 210, 180, 134, 110, 106, 66, 48, -832]}, "positions_Å": {"the saddle": "O76 9.21 11.63 14.92; Al83 8.07 10.67 15.96; O86 6.72 10.04 14.83; N115 7.54 9.29 17.32; C116 7.40 9.31 18.74; C117 6.16 9.55 19.34; C118 6.04 9.55 20.72; C119 7.14 9.34 21.53; C120 8.38 9.09 20.94; C121 8.51 9.06 19.56; H122 6.75 8.77 16.93; H123 5.30 9.71 18.71; H124 5.06 9.72 21.16; H125 7.04 9.35 22.61; H126 9.25 8.89 21.56; H127 9.47 8.80 19.12; N128 7.52 12.40 16.65; O167 9.79 9.74 16.68; H168 8.89 9.20 17.13; H169 10.28 10.29 17.32", "the surface after the step": "O76 9.32 11.57 14.97; Al83 8.03 10.70 15.79; O86 6.66 10.03 14.81; N128 7.47 12.37 16.58; O167 8.52 9.47 16.89; H169 8.21 9.44 17.79"}, "notes_on_the_results": {"doubts": ["The path's start lies 0.84 eV above the adsorbed complex. No path up to it was converged, so a higher saddle may lie there."]}}], "rates": {"about": "Rates are by transition-state theory, from each named method's energies on r²SCAN+rVV10's structures, with a value for each temperature. The spread is the range of the methods' logarithms. rev-vdW-DF2 and optB88-vdW are close kin, so their agreement shows little. Gases are ideal, with their translation, rigid rotation, symmetry number and spin. Calculated vibrations are r²SCAN+rVV10's harmonic ones, of the whole molecule and of the surface's light atoms that it engages. A small imaginary one counts as real, and any under 50 cm⁻¹ is raised to that. Every site is taken to cover 0.2 nm², to match the calculated one, to ignore its neighbours and to trap each molecule that strikes it while it's empty. Desorption follows from that by detailed balance. “At once” marks a constant over kT/h, about 10¹³ s⁻¹, where this theory fails and no spread is given. A reaction's rate is how fast an unreacted site is converted for good, if that were its only reaction. A layer's group that leaves as a molecule counts as lost only once it's in the gas. The rate includes the wait for a molecule, so it can't exceed the collisions, and methods that all reach that limit may still differ on the barrier. Tunnelling, other conformers and a weakly bound molecule's free gliding are left out, so the spread isn't the whole error. These are single steps on an ideal face, and not rates of growth.", "celsius": [150, 250, 350, 450], "gas_pressure_Pa": 10, "log10_collisions_with_a_site_per_second": [4.8, 4.7, 4.7, 4.7], "the_whole_molecule": {"vibrations": "calculated", "entropy_of_adsorption_J_per_mol_K_at_250_C_and_1_bar": -160, "desorption": {"log10_prefactor_per_second_at_250_C": 16.9, "arrhenius_activation_energy_eV_at_250_C": {"r²SCAN+rVV10": 0.9, "rev-vdW-DF2": 0.76, "optB88-vdW": 0.81, "HSE06-D3(BJ)": 0.76, "ωB97M-V": 0.79}, "log10_rate_constant_per_second": {"r²SCAN+rVV10": [6.1, 8.2, 9.6, 10.6], "rev-vdW-DF2": [7.8, 9.6, 10.7, 11.6], "optB88-vdW": [7.3, 9.1, 10.4, 11.2], "HSE06-D3(BJ)": [7.9, 9.6, 10.8, 11.6], "ωB97M-V": [7.4, 9.3, 10.5, 11.3], "spread": [1.8, 1.4, 1.2, 1.0]}}, "log10_share_of_sites_taken_if_it_did_not_react": {"r²SCAN+rVV10": [-1.4, -3.5, -4.9, -5.9], "rev-vdW-DF2": [-3.1, -4.9, -6.1, -6.9], "optB88-vdW": [-2.5, -4.4, -5.7, -6.6], "HSE06-D3(BJ)": [-3.1, -4.9, -6.1, -6.9], "ωB97M-V": [-2.6, -4.5, -5.8, -6.7], "spread": [1.7, 1.4, 1.2, 1.0]}}, "reactions": [{"equation": "C₆H₆N* + H₂O → aniline + OH*", "vibrations": "calculated", "over_its_transition_state_from_the_bound_molecule": {"log10_prefactor_per_second_at_250_C": 13.1, "arrhenius_activation_energy_eV_at_250_C": {"r²SCAN+rVV10": 1.24, "rev-vdW-DF2": 1.13, "optB88-vdW": 1.17, "HSE06-D3(BJ)": 1.25, "ωB97M-V": 1.29}, "log10_rate_constant_per_second": {"r²SCAN+rVV10": [-1.7, 1.1, 3.1, 4.5], "rev-vdW-DF2": [-0.4, 2.2, 3.9, 5.2], "optB88-vdW": [-0.8, 1.8, 3.7, 5.0], "HSE06-D3(BJ)": [-1.8, 1.1, 3.0, 4.4], "ωB97M-V": [-2.2, 0.7, 2.7, 4.1], "spread": [1.8, 1.5, 1.2, 1.1]}}, "log10_reverse_rate_constant_per_second": {"r²SCAN+rVV10": [1.9, 4.0, 5.4, 6.4], "rev-vdW-DF2": [2.4, 4.4, 5.7, 6.7], "optB88-vdW": [1.7, 3.8, 5.2, 6.3], "HSE06-D3(BJ)": [2.1, 4.1, 5.5, 6.5], "ωB97M-V": [0.2, 2.6, 4.2, 5.4], "spread": [2.2, 1.8, 1.5, 1.3]}, "desorption_of_its_by_product": {"log10_rate_constant_per_second": {"r²SCAN+rVV10": ["at once", "at once", "at once", "at once"], "rev-vdW-DF2": ["at once", "at once", "at once", "at once"], "optB88-vdW": [11.8, "at once", "at once", "at once"], "HSE06-D3(BJ)": ["at once", "at once", "at once", "at once"], "ωB97M-V": [11.6, 12.9, "at once", "at once"]}}, "log10_chance_that_a_colliding_molecule_reacts_before_it_leaves": {"r²SCAN+rVV10": [-7.8, -7.1, -6.5, -6.1], "rev-vdW-DF2": [-8.2, -7.4, -6.8, -6.4], "optB88-vdW": [-8.1, -7.3, -6.7, -6.3], "HSE06-D3(BJ)": [-9.6, -8.5, -7.8, -7.2], "ωB97M-V": [-9.6, -8.5, -7.8, -7.2], "spread": [1.8, 1.4, 1.3, 1.1]}, "log10_rate_per_site_per_second": {"r²SCAN+rVV10": [-3.1, -2.3, -1.8, -1.5], "rev-vdW-DF2": [-3.4, -2.7, -2.1, -1.7], "optB88-vdW": [-3.3, -2.5, -2.0, -1.6], "HSE06-D3(BJ)": [-4.9, -3.8, -3.1, -2.5], "ωB97M-V": [-4.9, -3.8, -3.1, -2.5], "spread": [1.8, 1.5, 1.3, 1.0]}}]}, "notes_on_the_results": {"doubts": ["The layer is crowded, in that its weakest molecule gains 0.3 eV less than a lone one in r²SCAN+rVV10. Any one molecule's loss can relieve that, so a fast loss may only thin the layer."]}, "run_times": ["r²SCAN+rVV10 relaxation, with the learned potential PET-MAD choosing the steps, 5 runs (155 to 169 atoms): 48 to 239 s each on 16 vCPUs (AMD EPYC, Intel Xeon).", "r²SCAN+rVV10 single point, with a search for lower electronic states, 8 runs (155 to 169 atoms): 91 to 147 s each on 16 vCPUs (AMD EPYC, Intel Xeon).", "r²SCAN+rVV10 relaxation of a molecule in the DFT code, with the learned potential PET-MAD choosing the steps, 2 runs (3 to 14 atoms): 14 to 63 s each on 8 vCPUs (AMD EPYC).", "r²SCAN+rVV10 single point of a molecule in the DFT code, with a search for lower electronic states, 2 runs (3 to 14 atoms): 15 to 101 s each on 8 vCPUs (AMD EPYC).", "search for the step's paths with the learned potential PET-MAD and D3(BJ) (169 atoms): 4,510 s on 32 vCPUs (Intel Xeon).", "r²SCAN+rVV10 search for saddles and their ends in the DFT code, with the learned potential PET-MAD choosing the steps (169 atoms): 855 s on 16 vCPUs (AMD EPYC).", "anneals by molecular dynamics, and relaxations with a learned potential, and not DFT (155 atoms): 55 s on one shared H100.", "rev-vdW-DF2 single point of a molecule in the DFT code, with a search for lower electronic states, 2 runs (3 to 14 atoms): 9 to 50 s each on 8 vCPUs (AMD EPYC).", "optB88-vdW single point of a molecule in the DFT code, with a search for lower electronic states, 2 runs (3 to 14 atoms): 16 to 61 s each on 8 vCPUs (AMD EPYC).", "HSE06-D3(BJ) single point of a molecule in the DFT code, with a search for lower electronic states, 2 runs (3 to 14 atoms): 10 to 67 s each on 8 vCPUs (AMD EPYC).", "ωB97M-V single point of a molecule in the DFT code, with a search for lower electronic states, 2 runs (3 to 14 atoms): 44 to 182 s each on 8 vCPUs (AMD EPYC).", "rev-vdW-DF2 single point, with a search for lower electronic states (166 atoms): 51 s on 16 vCPUs (AMD EPYC).", "optB88-vdW single point, with a search for lower electronic states (166 atoms): 57 s on 16 vCPUs (AMD EPYC).", "HSE06-D3(BJ) single point, with a search for lower electronic states (166 atoms): 18 s on one H200.", "ωB97M-V single point, with a search for lower electronic states (166 atoms): 33 s on one H200.", "rev-vdW-DF2 single points on 4 structures in the DFT code, with a search for lower electronic states (169 atoms): 225 s on 16 vCPUs (AMD EPYC).", "optB88-vdW single points on 4 structures in the DFT code, with a search for lower electronic states (169 atoms): 338 s on 16 vCPUs (Intel Xeon).", "HSE06-D3(BJ) single points on 4 structures in the DFT code, with a search for lower electronic states (169 atoms): 60 s on one H200.", "ωB97M-V single points on 4 structures in the DFT code, with a search for lower electronic states (169 atoms): 102 s on one H200.", "r²SCAN+rVV10 force constants by finite differences in the DFT code, 10 runs (155 to 169 atoms): 227 to 1,499 s each on 16 vCPUs (AMD EPYC, Intel Xeon).", "r²SCAN+rVV10 force constants by finite differences in the DFT code, 2 runs (3 to 14 atoms): 57 to 924 s each on 8 vCPUs (AMD EPYC)."]}